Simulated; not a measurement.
{"material": "amorphous Ta₀.₇Al₀.₃O₂.₂ on Si", "family": "amorphous insulators on silicon, germanium and other cubic channels", "design": {"channel": "Si", "host": "Ta", "guest": "Al", "share": 0.3, "nitrogen": 0}, "what": "one cell of amorphous Ta₀.₇Al₀.₃O₂.₂", "formula": "Al9Ta21O66", "method": "Quenched from the melt with the learned potential PET-MAD, which also gave the vibrations, and relaxed with its cell in r²SCAN (our DFT code). The gap with vibrations is from one snapshot, so its difference from the gap at rest is noisy. A gap is at Γ. It passes over one filled level for every 20 anions, and up to as many empty ones that are spread over fewer than ten atoms. The optical permittivity is from r²SCAN in VASP.", "check_against_measurements": {"summary": "This method failed its check, against internal photoemission from one group on 12 channels and photoemission from seven groups on silicon. Between channels, a change in the insulator's conduction edge over the channel's valence edge was 0.68 eV off (root mean square), where 0.5 was allowed and predicting no change gives 0.70. A change of insulator was 0.69 eV off for electrons, against 0.64, and 0.87 for holes, against 0.92. Without silica, both were about twice as far off as predicting no change. Against internal photoemission, the conduction edges of insulators other than silica lay 0.5 eV too low on silicon, on average, and 0.5 eV too high on germanium. Barriers for holes were 0.7 eV too high on average, and Al₂O₃'s and HfO₂'s on silicon 0.9 to 2.3 eV too high. Nine of the alloy channels weren't compared, SiGe among them. The channel's gap, which the barrier for electrons subtracts, is unchecked, as are the density, the permittivity and the bonds.", "properties": {}}, "caveats": ["By our own rule, a cell is partly crystallised if its cations' strongest Bragg peak is over half a perfect crystal's. Glassy ones have 0.15 to 0.4 of it, and some lie between.", "The hybrid's gaps of these glasses can miss those of real films by about 2 eV either way. Silica's is 9.9 eV against a measured 8.9 (Afanas'ev and Stesmans, 2000)."], "quench_ps": 14.4, "partly_crystallised": false, "density_g_cm3": 6.211, "optical_permittivity_zz": 3.454, "gap_ev": {"r2scan": 3.989, "hse06": 5.06, "dielectric_dependent_pbe0": 6.199, "dielectric_dependent_pbe0_with_vibrations": 6.09}, "cations": {"Al": {"anions_around": 4.556, "median_bond_angstrom": 1.814}, "Ta": {"anions_around": 6.0, "median_bond_angstrom": 1.996}}, "largest_force_left_ev_angstrom": 0.059, "structure_from_learned_potential": {"lattice_angstrom": [[11.335, 0.0, 0.0], [0.0, 11.335, 0.0], [0.0, 0.0, 11.335]], "sites_fractional": [["O", 0.3226, 0.3097, 0.546], ["O", 0.0067, 0.4484, 0.9003], ["Al", 0.5573, 0.8337, 0.3481], ["Al", 0.9084, 0.9157, 0.9793], ["O", 0.2224, 0.8414, 0.5362], ["O", 0.6851, 0.077, 0.1972], ["O", 0.306, 0.1019, 0.4359], ["O", 0.8508, 0.2237, 0.8353], ["Ta", 0.667, 0.1756, 0.6047], ["Al", 0.8476, 0.6945, 0.4024], ["O", 0.1344, 0.1062, 0.5693], ["Ta", 0.2509, 0.8012, 0.3793], ["O", 0.8774, 0.4146, 0.3454], ["Al", 0.2326, 0.5091, 0.3279], ["O", 0.3459, 0.807, 0.9103], ["O", 0.8651, 0.7314, 0.7362], ["Ta", 0.1473, 0.4932, 0.8214], ["O", 0.6528, 0.9671, 0.9426], ["O", 0.1869, 0.3559, 0.7325], ["O", 0.9493, 0.0104, 0.4376], ["Ta", 0.7541, 0.0773, 0.8636], ["O", 0.2021, 0.653, 0.8745], ["O", 0.6223, 0.443, 0.4178], ["Ta", 0.8935, 0.5886, 0.6611], ["Ta", 0.1896, 0.7928, 0.9999], ["O", 0.8583, 0.9407, 0.8332], ["Al", 0.3903, 0.9822, 0.0938], ["O", 0.4035, 0.8115, 0.3219], ["O", 0.8117, 0.8307, 0.0704], ["O", 0.814, 0.8094, 0.5068], ["O", 0.1503, 0.2183, 0.2976], ["O", 0.554, 0.9831, 0.3925], ["Al", 0.7331, 0.4596, 0.3137], ["Ta", 0.4516, 0.1108, 0.3625], ["Ta", 0.5782, 0.7153, 0.6335], ["O", 0.9, 0.1999, 0.2587], ["O", 0.7467, 0.6142, 0.305], ["Ta", 0.0895, 0.9604, 0.5101], ["O", 0.8809, 0.5996, 0.1005], ["O", 0.5056, 0.3729, 0.8231], ["Ta", 0.0177, 0.3464, 0.3061], ["Ta", 0.8591, 0.3716, 0.9066], ["Ta", 0.3835, 0.6672, 0.8327], ["Ta", 0.6726, 0.9359, 0.109], ["O", 0.428, 0.0759, 0.9749], ["O", 0.6089, 0.1416, 0.7827], ["O", 0.9367, 0.7271, 0.2783], ["O", 0.2601, 0.9015, 0.0993], ["O", 0.3742, 0.2103, 0.7905], ["O", 0.1402, 0.9173, 0.3448], ["O", 0.6964, 0.5861, 0.6352], ["O", 0.3707, 0.5113, 0.4103], ["O", 0.8356, 0.4563, 0.7436], ["O", 0.8467, 0.0578, 0.0224], ["Ta", 0.4725, 0.3958, 0.454], ["Al", 0.0118, 0.6201, 0.1796], ["O", 0.1869, 0.6551, 0.3499], ["O", 0.2301, 0.4193, 0.9617], ["Ta", 0.3624, 0.4457, 0.0496], ["O", 0.6807, 0.8164, 0.2428], ["O", 0.1344, 0.6848, 0.107], ["O", 0.0058, 0.253, 0.4603], ["O", 0.5164, 0.895, 0.1141], ["O", 0.0772, 0.4838, 0.2285], ["O", 0.6694, 0.2005, 0.9886], ["O", 0.0526, 0.5643, 0.6998], ["O", 0.7608, 0.1762, 0.4716], ["O", 0.6977, 0.3437, 0.2087], ["O", 0.705, 0.4401, 0.9102], ["O", 0.6855, 0.3273, 0.6573], ["O", 0.8844, 0.3147, 0.0597], ["O", 0.5718, 0.7409, 0.4737], ["O", 0.0535, 0.8736, 0.9618], ["O", 0.0014, 0.8955, 0.635], ["O", 0.551, 0.6104, 0.7929], ["Ta", 0.3576, 0.3533, 0.7089], ["Ta", 0.6386, 0.4624, 0.7534], ["O", 0.9092, 0.5933, 0.5007], ["O", 0.3211, 0.5188, 0.7601], ["O", 0.4605, 0.2781, 0.3338], ["Ta", 0.7689, 0.2169, 0.1403], ["O", 0.1525, 0.4023, 0.4156], ["Ta", 0.5003, 0.2039, 0.9117], ["Ta", 0.1873, 0.2286, 0.4581], ["O", 0.5236, 0.1839, 0.5309], ["Al", 0.8967, 0.1493, 0.4092], ["O", 0.3115, 0.4729, 0.1979], ["O", 0.4227, 0.5838, 0.9836], ["O", 0.4911, 0.4376, 0.6222], ["O", 0.4544, 0.3082, 0.0404], ["Al", 0.8035, 0.7081, 0.181], ["O", 0.6605, 0.8399, 0.6907], ["O", 0.7701, 0.046, 0.6722], ["O", 0.4002, 0.0762, 0.2145], ["Ta", 0.8336, 0.8804, 0.6557], ["O", 0.4184, 0.7414, 0.6831]]}, "structure_after_r2scan": {"lattice_angstrom": [[11.287, -0.048, -0.3], [-0.048, 11.131, -0.837], [-0.3, -0.837, 10.922]], "sites_fractional": [["O", 0.3268, 0.3041, 0.5295], ["O", 0.0221, 0.4527, 0.9175], ["Al", 0.6014, 0.8438, 0.4019], ["Al", 0.8708, 0.9227, 0.9833], ["O", 0.2377, 0.8758, 0.5063], ["O", 0.7016, 0.0669, 0.1974], ["O", 0.3109, 0.0837, 0.3791], ["O", 0.8463, 0.2527, 0.8642], ["Ta", 0.6627, 0.1557, 0.5915], ["Al", 0.8278, 0.6971, 0.4042], ["O", 0.1441, 0.1087, 0.537], ["Ta", 0.2768, 0.8353, 0.3421], ["O", 0.8823, 0.4338, 0.3513], ["Al", 0.2441, 0.5095, 0.3129], ["O", 0.3006, 0.8393, 0.9271], ["O", 0.8762, 0.7455, 0.7544], ["Ta", 0.1385, 0.4908, 0.8115], ["O", 0.7022, 0.9542, 0.9538], ["O", 0.1806, 0.3569, 0.6934], ["O", 0.9352, 0.0191, 0.4273], ["Ta", 0.7714, 0.103, 0.8585], ["O", 0.1869, 0.6569, 0.8946], ["O", 0.6317, 0.4346, 0.4299], ["Ta", 0.8685, 0.589, 0.679], ["Ta", 0.1583, 0.7986, 0.0236], ["O", 0.8791, 0.962, 0.8262], ["Al", 0.3928, 0.9306, 0.0503], ["O", 0.4429, 0.88, 0.3525], ["O", 0.7991, 0.8192, 0.0768], ["O", 0.7617, 0.8277, 0.4827], ["O", 0.1338, 0.2076, 0.2674], ["O", 0.6049, 0.0076, 0.4563], ["Al", 0.7296, 0.4564, 0.3184], ["Ta", 0.4701, 0.0801, 0.3532], ["Ta", 0.5683, 0.7129, 0.6566], ["O", 0.8954, 0.2007, 0.2694], ["O", 0.7293, 0.6086, 0.2905], ["Ta", 0.079, 0.9546, 0.4816], ["O", 0.8711, 0.5802, 0.0855], ["O", 0.4884, 0.3978, 0.8517], ["Ta", 0.0129, 0.3523, 0.29], ["Ta", 0.8633, 0.4192, 0.9672], ["Ta", 0.3817, 0.6857, 0.8624], ["Ta", 0.6418, 0.9123, 0.1026], ["O", 0.427, 0.044, 0.9517], ["O", 0.6101, 0.1122, 0.766], ["O", 0.9196, 0.7242, 0.2868], ["O", 0.2766, 0.8801, 0.1491], ["O", 0.3824, 0.2047, 0.7652], ["O", 0.1169, 0.9006, 0.3167], ["O", 0.6861, 0.5784, 0.6574], ["O", 0.3833, 0.4836, 0.3954], ["O", 0.82, 0.4872, 0.7984], ["O", 0.868, 0.0921, 0.0224], ["Ta", 0.4829, 0.3733, 0.4483], ["Al", 0.002, 0.6189, 0.1869], ["O", 0.2558, 0.6718, 0.3277], ["O", 0.2599, 0.3958, 0.9102], ["Ta", 0.3814, 0.4385, 0.0268], ["O", 0.6633, 0.8145, 0.2432], ["O", 0.1089, 0.6922, 0.1198], ["O", 0.018, 0.2743, 0.4593], ["O", 0.5106, 0.8247, 0.0131], ["O", 0.0786, 0.4973, 0.2318], ["O", 0.661, 0.1857, 0.9841], ["O", 0.0297, 0.5447, 0.6968], ["O", 0.7719, 0.2069, 0.4924], ["O", 0.6906, 0.3399, 0.1994], ["O", 0.6944, 0.4435, 0.9517], ["O", 0.6699, 0.3123, 0.6921], ["O", 0.9078, 0.336, 0.105], ["O", 0.5522, 0.7299, 0.4916], ["O", 0.0235, 0.882, 0.9967], ["O", 0.9908, 0.8694, 0.5925], ["O", 0.5467, 0.625, 0.8189], ["Ta", 0.3547, 0.3584, 0.7111], ["Ta", 0.6325, 0.4646, 0.7841], ["O", 0.8743, 0.6183, 0.5186], ["O", 0.3141, 0.5391, 0.7579], ["O", 0.4691, 0.2401, 0.3087], ["Ta", 0.7719, 0.2006, 0.1417], ["O", 0.1626, 0.4073, 0.3971], ["Ta", 0.4923, 0.1735, 0.8988], ["Ta", 0.1863, 0.2291, 0.4336], ["O", 0.5187, 0.2006, 0.5143], ["Al", 0.9008, 0.1664, 0.4208], ["O", 0.3034, 0.4586, 0.1672], ["O", 0.411, 0.6026, 0.0043], ["O", 0.4903, 0.4332, 0.6336], ["O", 0.454, 0.2864, 0.0367], ["Al", 0.7848, 0.7054, 0.1774], ["O", 0.6716, 0.8389, 0.7047], ["O", 0.7899, 0.0493, 0.6614], ["O", 0.4905, 0.005, 0.1796], ["Ta", 0.8372, 0.8802, 0.6541], ["O", 0.4191, 0.7615, 0.7196]]}, "run_times": ["r²SCAN and HSE06 on the channel's crystal in our DFT code (8 atoms): 26 s on 16 vCPUs (Intel Xeon).", "melt, quench and vibrations of the glass with PET-MAD, 6 runs (96 atoms): 1,826 to 2,094 s each on 4 vCPUs (AMD EPYC).", "r²SCAN relaxation of the glass in our DFT code, 6 runs (96 atoms): 164 to 780 s each on 16 vCPUs (AMD EPYC).", "levels of the glass in our DFT code, once with HSE06 and twice with dielectric-dependent PBE0, 6 runs (96 atoms): 174 to 640 s each on 16 vCPUs (AMD EPYC, Intel Xeon).", "melt and quench of the insulator on the channel with PET-MAD, 10 runs (219 atoms): 446 to 1,293 s each on 16 vCPUs (AMD EPYC, Intel Xeon).", "r²SCAN relaxation of the stack in our DFT code, 10 runs (219 atoms): 100 to 221 s each on 16 vCPUs (AMD EPYC, Intel Xeon)."]}